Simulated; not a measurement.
{"formula": "LaScNpO6", "space_group": "P-31c", "property": "refractive index and optical absorption", "method": {"name": "r²SCAN by independent particles, moved to HSE06's gap, without excitons, local fields, phonons or spin–orbit coupling", "program": "dft", "known_error": "We have no test on magnets, and in our tests on 54 other crystals with direct gaps over 1.2 eV, it missed the refractive index measured below the gap by 3% on average."}, "notes": ["In a magnet one shift for all transitions is crude, and those within an ion's own shell, which colour many such crystals, are missing. With Np, spin–orbit coupling could lower the edge by anything from almost nothing to about 1.2 eV, and no value from this spectrum is corrected for that. If p, d or f levels of Np form a band edge, spin–orbit coupling mixes them, which can brighten a weak or forbidden transition, though not one that parity forbids, and can shrink the spread between polarisations. r²SCAN misplaces the f levels of La and Np, so the transitions from or to them are unreliable.", "Spin–orbit coupling, which is left out, splits a partly filled f shell, and may change the gap and this spectrum markedly.", "The onsets share the error of HSE06's gap. We have no test on such magnets, and in our tests on four magnetic dioxides of actinides HSE06 missed the measured gap by 0.3 eV on average.", "Coordinates of k are in the reciprocal axes of the conventional cell.", "The remaining notes are on the crystal's structure and ground state.", "A partly filled 5f shell has several states in r²SCAN, and a calculation can end in one that is up to 0.1 eV per atom above the lowest, with another gap and another ranking of the magnetic orders.", "The ground state's moments on neptunium are the spins alone, without the orbital moments that spin–orbit coupling brings. The real moments on neptunium, and their order, may be quite different, or they may vanish.", "r²SCAN puts the filled 5f levels of neptunium too high and the empty ones too low, so the real gap may be much wider than r²SCAN's, as it was by 1.5 to 2 eV in our tests of three dioxides.", "With spin–orbit coupling a gap in r²SCAN is usually too narrow, so it needn't be nearer the real one than the gap without.", "r²SCAN can choose the wrong magnetic order, or give one to a crystal that really has none."], "caution": "The crystal's structure or ground state is in some doubt; see the notes after the results.", "structure": {"cell": {"a": 5.545, "c": 10.13}, "sites": [["La", "2b", 0, 0, 0], ["Sc", "2c", "1/3", "2/3", 0.25], ["Np", "2d", "2/3", "1/3", 0.25], ["O", "12i", 0.0068, 0.3647, 0.6417]], "relaxed_in": "r²SCAN", "starting_structure": "a calculated one from the Alexandria database"}, "values": {"refractive_index_at_long_wavelengths": 2.03, "electronic_permittivity": 4.11, "refractive_index_at_589_nm": 2.08, "refractive_index_at_589_nm_by_polarisation": {"across c": 2.12, "along c": 1.99}, "birefringence_at_long_wavelengths": 0.122, "birefringence_at_589_nm": 0.133, "abbe_number": 30, "onset_of_direct_absorption_at_1_per_μm_eV": 3.96, "onset_above_band_gap_eV": 0.1, "onset_of_direct_absorption_at_10_per_μm_eV": 4.91, "direct_absorption_at_589_nm_per_μm": 0, "efficiency_of_an_ideal_solar_cell_0.5_μm_thick_by_direct_absorption_percent": 0.0}, "ground_state": {"method": "r²SCAN", "program": "dft", "energy_above_hull_meV_per_atom": 15, "magnetic_order": "ferromagnetic", "kind_of_order_is_decided_in_this_method": false}, "notes_on_the_results": {"notes": ["Every transition is moved up by 1.78 eV, which makes the least direct gap 3.94 eV, as in HSE06. The band gap in HSE06 is 3.87 eV, and without phonons nothing is absorbed between the two.", "The transition across r²SCAN's least direct gap, at a point near k = (0.29, 0, 0), is forbidden or nearly so: its Kane energy 2|p|²/m is under 0.01 eV. The first transition at that point whose mean Kane energy is 1 eV or more lies 2.87 eV higher.", "Some polarisation reaches 1 per μm at 3.94 eV, and at 4.03 eV all of them do, a spread of 0.09 eV. By axis, it is first reached at 4.03 eV across c and 3.94 eV along c.", "Up to 11 eV, the mean ε₂, smoothed by 0.1 eV, has peaks of 3.4 at 5.6 eV and 5.4 at 8.4 eV.", "The remaining notes are on the crystal's structure and ground state.", "The magnetic order is undecided, since the lowest states are too close to rank with confidence."]}, "run_times": {"this_property": ["HSE06 single point with band energies, 2 runs (18 atoms, 32 k-points, bands at 2 k-points, spin-polarised): 2.8 to 3.7 min each on 16 vCPUs (Intel Xeon).", "PBEsol+U single point, 2 runs (18 atoms, 12 k-points, spin-polarised): 13 to 14 s each on 4 vCPUs (Intel Xeon).", "PBEsol+U search for the lowest filling of the orbitals (18 atoms, 12 k-points, spin-polarised, light settings): 2.0 min on 4 vCPUs (Intel Xeon).", "r²SCAN single point with independent-particle optics, 2 runs (18 atoms, 196 k-points, spin-polarised): 21 s (1 k-point for the optics, 85 empty bands) and 12 min (115 empty bands, k·p interpolation between the k-points) on 16 vCPUs.", "Together these used 5.1 vCPU-hours."]}}